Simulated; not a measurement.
{"material": "amorphous Ta₆₈Sr₃₂ oxide", "family": "amorphous high-κ oxides", "design": {"base": "Ta", "second": "Sr", "second_percent": 32, "third": null, "third_percent": 0, "fourth": null, "fourth_percent": 0, "nitrogen": 0}, "nominal_atomic_percent": {"O": 66.89, "Sr": 10.6, "Ta": 22.52}, "method": "One cell of this glass, which learned potentials quenched from the melt and DFT then relaxed. One cell's values scatter about the glass's. Springs kept the hot anions from pairing. So fast a quench leaves more disorder than a real glass has, and the composition may really crystallise or unmix. VASP then calculated the cells in r²SCAN+rVV10 at one k-point, without spin. A cell counts as relaxed if no force is over 0.15 eV/Å. A learned potential proposes how the ions follow a strain or a field, and directions in which it slides are pinned. That can leave one cell's modulus a fifth too high. The moduli are Voigt's averages, an upper bound. Neighbours are counted within 1.32 times the cation's usual distance to its three nearest anions, and their means are over the cations. The mean bond length averages each kind of bond's median. The formation energy is from the elements' crystals and molecules, whose runs had their own cutoff and k-meshes, with no correction. The electrons' responses are plain r²SCAN's. The spectrum is of independent electrons on a finer mesh, with the empty bands raised by HSE06's shift. Tauc's line is fitted where α is 30,000 to 200,000 per cm, and no gap is given where it ends well below the cells' lowest transitions. The index is at 633 nm, from ε∞ in a finite field, with that spectrum's dispersion.", "check_against_measurements": {"summary": "Against measurements on dense films and bulk glasses of oxides and oxynitrides, this method's mean error, and its root-mean-square error in a change, were: density 1% low and 5% (45 cases); Young's modulus 18% low and 21% (29 cases); index 1% high and 3% (34 cases); dielectric constant κ 3% low and 37% (76 cases); Tauc gap 13% low and 23% (31 cases, and 1 with no value). Over amorphous materials of all sorts, they were 1% high and 2% for 50 bond lengths, and 1% high and 13% for 53 coordination numbers. No formation energy or thermal conductivity was compared.", "properties": {"density": {"bar": "met", "least_change_taken_as_resolved": "12%"}, "Young's modulus": {"bar": "missed, with an error in a change of 21% (23% among films), against a bar of 11% and 64% for predicting no change", "least_change_taken_as_resolved": "26%"}, "refractive index": {"bar": "missed, with an error in a change of 4.1% among films, against a bar of 3.5% and 19% for predicting no change", "least_change_taken_as_resolved": "7%"}, "dielectric constant κ": {"bar": "missed, with an error in a change of 37% (45% among films), against a bar of 15% and 90% for predicting no change", "least_change_taken_as_resolved": "57%"}, "Tauc gap": {"bar": "missed, with an error in a change of 23%, against a bar of 9% and 39% for predicting no change", "least_change_taken_as_resolved": "26%"}, "mean bond length": {"bar": "missed, with an error in a change of 2.7% among films, against a bar of 2% and 22% for predicting no change", "least_change_taken_as_resolved": "4%"}, "mean coordination number": {"bar": "missed, with an error in a change of 13% (15% among films), against a bar of 10% and 69% for predicting no change", "least_change_taken_as_resolved": "17%"}}}, "atoms_in_the_cell": {"O": 66, "Sr": 11, "Ta": 22}, "density_g_per_cm3": 6.92, "youngs_modulus_gpa": 66.1, "mean_coordination": 6.212, "mean_bond_length_angstrom": 2.203, "formation_energy_ev_per_atom": -3.194, "static_dielectric_constant": 17.192, "refractive_index": 1.974, "tauc_gap_ev": 4.869, "bulk_modulus_gpa": 69.093, "shear_modulus_gpa": 24.654, "electronic_dielectric_constant": 3.762, "hse06_gap_between_levels_at_gamma_ev": 4.893, "failures": [], "structure_from_the_learned_potential": {"cubic_cell_side_angstrom": 11.315, "positions_angstrom": {"O": [[6.239, 6.381, 9.232], [1.119, 1.688, 8.676], [5.406, 6.792, 4.345], [10.227, 10.192, 9.705], [3.571, 0.319, 1.97], [6.704, 7.074, 1.913], [3.857, 0.667, 4.652], [10.873, 5.484, 5.267], [5.144, 9.263, 2.519], [8.175, 11.204, 4.224], [6.39, 0.451, 6.672], [0.863, 10.799, 2.608], [5.803, 4.793, 0.118], [2.364, 3.667, 6.617], [9.684, 5.395, 2.702], [6.33, 4.025, 6.299], [0.7, 2.533, 4.757], [8.236, 7.985, 3.984], [4.252, 5.047, 8.082], [1.681, 8.606, 5.528], [9.066, 3.304, 6.257], [7.231, 2.466, 1.177], [5.385, 0.742, 11.086], [3.879, 0.82, 8.066], [7.613, 8.998, 7.174], [8.616, 4.99, 11.003], [4.868, 9.233, 10.755], [1.457, 7.542, 0.447], [3.491, 5.634, 1.564], [3.142, 9.517, 1.026], [9.077, 0.391, 1.71], [7.045, 10.146, 0.736], [5.953, 0.408, 2.498], [8.61, 6.465, 6.291], [1.97, 7.522, 3.228], [8.84, 1.098, 10.46], [1.158, 1.625, 0.932], [9.817, 3.339, 9.032], [0.695, 4.932, 0.82], [3.144, 7.422, 7.542], [1.398, 10.564, 7.338], [10.263, 6.935, 0.411], [3.564, 3.23, 4.01], [6.119, 9.431, 5.005], [2.75, 0.395, 10.585], [9.158, 10.998, 6.98], [6.905, 2.918, 9.867], [10.03, 3.167, 0.657], [7.736, 5.094, 4.189], [0.857, 6.749, 6.92], [6.211, 2.364, 4.053], [1.244, 5.099, 3.395], [8.734, 2.495, 3.619], [1.022, 9.882, 11.109], [3.657, 6.855, 10.403], [10.815, 8.806, 7.282], [2.57, 5.74, 5.389], [9.645, 7.744, 9.387], [4.597, 2.789, 1.613], [1.386, 5.047, 8.814], [7.793, 9.808, 9.644], [2.955, 9.552, 8.965], [9.748, 9.336, 0.684], [4.122, 3.45, 10.16], [1.078, 8.016, 9.373], [10.725, 7.668, 4.099]], "Sr": [[6.13, 6.529, 6.747], [5.616, 10.603, 8.836], [4.616, 2.405, 6.546], [1.604, 3.223, 10.474], [3.013, 9.757, 3.847], [9.954, 9.703, 3.105], [5.593, 4.955, 2.575], [10.22, 5.578, 7.888], [7.576, 7.357, 11.011], [10.675, 1.69, 7.046], [10.962, 1.989, 2.659]], "Ta": [[2.496, 5.542, 7.454], [10.97, 8.403, 10.683], [1.559, 8.629, 7.502], [5.506, 2.666, 11.234], [5.075, 10.415, 0.978], [2.847, 8.593, 10.651], [4.539, 1.594, 3.24], [0.997, 6.881, 4.867], [7.704, 1.29, 2.629], [1.805, 11.226, 1.02], [8.732, 3.043, 10.452], [2.297, 0.276, 8.753], [6.353, 8.053, 3.452], [7.659, 3.486, 5.139], [7.404, 10.522, 5.848], [4.835, 5.442, 9.94], [9.287, 9.437, 8.121], [1.85, 6.207, 1.818], [1.969, 3.852, 4.745], [10.086, 5.109, 0.967], [9.26, 6.356, 4.574], [8.671, 10.672, 11.113]]}}, "structure_relaxed_by_dft": {"cubic_cell_side_angstrom": 11.292, "positions_angstrom": {"O": [[6.232, 6.376, 9.216], [1.119, 1.703, 8.693], [5.378, 6.772, 4.337], [10.203, 10.157, 9.695], [3.57, 0.313, 1.977], [6.706, 7.052, 1.919], [3.846, 0.675, 4.664], [10.873, 5.465, 5.259], [5.136, 9.232, 2.499], [8.152, 11.196, 4.19], [6.385, 0.479, 6.64], [0.854, 10.777, 2.611], [5.789, 4.772, 0.124], [2.33, 3.665, 6.618], [9.669, 5.427, 2.719], [6.31, 4.013, 6.277], [0.695, 2.495, 4.757], [8.217, 7.985, 4.005], [4.248, 5.035, 8.058], [1.706, 8.603, 5.517], [9.063, 3.275, 6.246], [7.225, 2.461, 1.137], [5.381, 0.729, 11.057], [3.891, 0.827, 8.067], [7.559, 8.978, 7.15], [8.594, 4.981, 10.975], [4.843, 9.209, 10.713], [1.446, 7.533, 0.438], [3.5, 5.63, 1.546], [3.131, 9.501, 1.027], [9.063, 0.381, 1.679], [7.03, 10.11, 0.729], [5.942, 0.407, 2.486], [8.604, 6.455, 6.312], [1.97, 7.52, 3.212], [8.816, 1.088, 10.421], [1.169, 1.633, 0.943], [9.801, 3.319, 9.013], [0.689, 4.916, 0.829], [3.14, 7.426, 7.528], [1.377, 10.591, 7.323], [10.259, 6.903, 0.399], [3.545, 3.225, 4.007], [6.076, 9.432, 4.979], [2.776, 0.385, 10.586], [9.124, 10.948, 6.953], [6.877, 2.925, 9.816], [9.997, 3.151, 0.669], [7.733, 5.084, 4.209], [0.856, 6.751, 6.904], [6.209, 2.359, 4.02], [1.242, 5.095, 3.386], [8.72, 2.503, 3.593], [1.024, 9.875, 11.07], [3.642, 6.837, 10.371], [10.811, 8.806, 7.277], [2.571, 5.727, 5.388], [9.627, 7.718, 9.353], [4.579, 2.779, 1.608], [1.372, 5.053, 8.815], [7.775, 9.77, 9.611], [2.939, 9.55, 8.93], [9.737, 9.298, 0.692], [4.11, 3.439, 10.127], [1.089, 7.998, 9.353], [10.701, 7.676, 4.134]], "Sr": [[6.123, 6.494, 6.736], [5.6, 10.554, 8.788], [4.588, 2.418, 6.553], [1.598, 3.241, 10.469], [3.04, 9.741, 3.856], [9.939, 9.683, 3.1], [5.587, 4.94, 2.578], [10.208, 5.536, 7.896], [7.563, 7.344, 10.991], [10.678, 1.66, 7.042], [10.945, 1.982, 2.665]], "Ta": [[2.486, 5.554, 7.447], [10.965, 8.374, 10.661], [1.543, 8.649, 7.481], [5.495, 2.656, 11.204], [5.063, 10.399, 0.968], [2.85, 8.578, 10.619], [4.525, 1.596, 3.239], [1.011, 6.879, 4.853], [7.69, 1.286, 2.607], [1.803, 11.202, 1.024], [8.699, 3.034, 10.427], [2.303, 0.291, 8.752], [6.337, 8.037, 3.457], [7.65, 3.457, 5.13], [7.387, 10.509, 5.824], [4.826, 5.426, 9.916], [9.239, 9.378, 8.11], [1.852, 6.196, 1.809], [1.943, 3.842, 4.747], [10.055, 5.09, 0.979], [9.252, 6.348, 4.587], [8.669, 10.643, 11.093]]}}, "run_times": ["melt and quench on the learned potential PET-MAD-S 1.6 (with VASP's single points, to correct its pressure), 4 runs (97 atoms): 5,603 to 6,103 s each on 4 vCPUs (AMD EPYC, Intel Xeon).", "r²SCAN+rVV10 relaxation in VASP, 6 runs (97 to 99 atoms): 353 to 2,079 s each on 16 vCPUs (AMD EPYC, Intel Xeon).", "r²SCAN response to a field in VASP, 4 runs (97 to 99 atoms): 1,076 to 1,367 s each on 16 vCPUs (AMD EPYC, Intel Xeon).", "r²SCAN+rVV10 force constants in VASP, 4 runs (97 to 99 atoms): 404 to 611 s each on 16 vCPUs (AMD EPYC, Intel Xeon).", "r²SCAN+rVV10 elastic constants in VASP, 6 runs (97 to 99 atoms): 719 to 1,554 s each on 16 vCPUs (AMD EPYC, Intel Xeon).", "HSE06 levels in VASP, 4 runs (97 to 99 atoms): 171 to 389 s each on 16 vCPUs (AMD EPYC, Intel Xeon).", "r²SCAN optical spectrum in VASP, 4 runs (97 to 99 atoms): 408 to 1,042 s each on 16 vCPUs (AMD EPYC, Intel Xeon).", "melt and quench on the learned potential PET-MAD-S 1.6, 2 runs (99 atoms): 3,950 to 7,600 s each on 4 vCPUs (AMD EPYC, Intel Xeon)."]}